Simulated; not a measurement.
{"formula": "KCeGeSe4", "space_group": "P2_1", "property": "spontaneous polarisation and its reversal", "method": {"name": "r²SCAN+rVV10, with a search for a non-polar structure from which the Berry phase could be followed, at 0 K", "program": "The DFT code, with our own scripts for that search", "known_error": "The error of these figures isn't known, since our tests against measurement counted no such run."}, "notes": ["The search went on to far references, which take a large shear, or a shift of over 1.2 Å for some atom or 0.56 Å as a root mean square.", "Of six far references that were found, DFT was given only the two that a learned potential, PET-OMat, chose after relaxing each itself. No value here is the potential's.", "References were sought only in the crystal's primitive cell. An antipolar order that needs a larger cell wasn't tried, and could lie far lower, even below the crystal.", "The remaining notes are on the crystal's structure and ground state.", "r²SCAN leaves the 4f electron of trivalent Ce at the Fermi level, which can make an insulator a metal. A partly filled 4f shell has several states in r²SCAN, and a calculation can end in one that is up to 0.1 eV per atom above the lowest.", "r²SCAN+rVV10 can choose the wrong magnetic order, or give one to a crystal that really has none."], "caution": "The crystal's structure or ground state is in some doubt; see the notes after the results.", "values": {"spontaneous_polarisation_μC_per_cm2": null, "switching_barrier_upper_bound_meV_per_atom": null, "polar_well_depth_upper_bound_meV_per_atom": null, "ideal_switching_field_upper_bound_MV_per_cm": null}, "structure": {"cell": {"a": 6.866, "b": 7.031, "c": 8.885, "beta": 107.93}, "sites": [["K", "2a", 0.2461, 0, 0.4381], ["Ce", "2a", 0.2659, 0.0106, 0.9431], ["Ge", "2a", 0.2838, 0.4752, 0.1841], ["Se", "2a", 0.0779, 0.4228, 0.9208], ["Se", "2a", 0.0865, 0.4723, 0.3549], ["Se", "2a", 0.4678, 0.732, 0.7656], ["Se", "2a", 0.4886, 0.75, 0.22]], "relaxed_in": "r²SCAN+rVV10", "starting_structure": "a calculated one from the Materials Project"}, "ground_state": {"method": "r²SCAN+rVV10", "program": "dft", "energy_above_hull_meV_per_atom": 0, "magnetic_order": "ferromagnetic", "kind_of_order_is_decided_in_this_method": false}, "notes_on_the_results": {"notes": ["No polarisation or barrier is given. The reference is a non-polar structure halfway to the reversed crystal, but a point on the way to it couldn't be calculated. Each atom is taken straight to a nearby place of its kind in the reversed copy, so routes on which a group turns far, and most on which layers slide, aren't tried.", "Relaxed with its symmetry held, the reference has space group P2_1/m, and came out 9.0 meV per atom above the crystal.", "With its own axes and origin, it has a = 6.865 Å, b = 6.924 Å, c = 8.922 Å and beta = 107.72°, with K at 2e (0.2468, 0.25, 0.4388), Ce at 2e (0.2627, 0.25, 0.9432), Ge at 2e (0.7162, 0.25, 0.8141), Se at 2e (0.9145, 0.25, 0.0812), Se at 2e (0.9146, 0.25, 0.6445) and Se at 4f (0.4886, 0.5114, 0.7724).", "This reference did relax, but we give no depth for the polar well where a calculation on its route failed or is in doubt.", "A far one, in space group P2_12_12, lies 100 meV per atom above the crystal. It gives no polarisation, since a point on the way to it couldn't be calculated.", "The remaining notes are on the crystal's structure and ground state.", "The magnetic order is undecided, since the lowest states are too close to rank with confidence.", "Beside the open 4f shell of trivalent Ce, the gap in r²SCAN+rVV10 usually opens at the 4f levels, and one of this size was typically a third of HSE06's in our tests."]}, "run_times": {"this_property": ["r²SCAN+rVV10 relaxation, 4 runs (14 atoms, spin-polarised): from 2.8 min (48 k-points, 4 steps) to 18 min (54 k-points, 19 steps) on 16 vCPUs (AMD EPYC), summing to 38 min.", "r²SCAN+rVV10 single point, 3 runs (14 atoms, spin-polarised): from 78 s to 5.4 min (both of those: 96 k-points) on 16 vCPUs (AMD EPYC), summing to 11 min.", "r²SCAN+rVV10 single point with band energies, 4 runs (14 atoms, 96 k-points, spin-polarised): from 93 s (bands at 30 k-points) to 5.7 min (bands at 74 k-points) on 16 vCPUs (AMD EPYC), summing to 14 min.", "r²SCAN+rVV10 single point with Berry-phase polarisation, 6 runs (14 atoms, 48 k-points, spin-polarised): 93 s to 5.7 min each on 16 vCPUs (AMD EPYC), summing to 26 min.", "r²SCAN+rVV10 single point with Berry-phase polarisation, with its SCF unconverged, 4 runs (14 atoms, 48 k-points, spin-polarised): 4.6 to 10 min each on 16 vCPUs (AMD EPYC), summing to 28 min.", "The learned potential PET-OMat, screening of polarisation-switching paths (14 atoms, 6 paths): 38 s on 4 vCPUs (AMD EPYC).", "r²SCAN+rVV10 relaxation, unconverged (14 atoms, 75 k-points, spin-polarised, 40 steps): 47 min on 16 vCPUs (AMD EPYC).", "Together these used 44 vCPU-hours."]}}